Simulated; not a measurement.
{"formula": "In2GeSe", "space_group": "I-42d", "property": "lattice thermal conductivity", "of": {"temperature_K": 600}, "method": {"name": "the phonons' Boltzmann equation with three-phonon, four-phonon and isotope scattering, and wave-like tunnelling between branches, on forces from r²SCAN+rVV10", "program": "The DFT code, phono3py 4.13 and FourPhonon 1.3, with our own scripts for the force constants", "known_error": "In our test of r²SCAN near 300 K on 44 crystals that are bonded in three dimensions, it lay typically 13% above single crystals' measured values and 50% above polycrystals', and one in ten was off by a factor of 2."}, "notes": ["The crystal is taken as perfectly ordered, and any mixing of its elements on one kind of site, as in a solid solution, would usually lower the conductivity, and greatly if their masses differ widely.", "The conductivity is a mean over directions, for the perfect lattice as it is at 0 K, whether or not that survives to this temperature.", "The force constants were fitted to the forces in 140 randomly displaced supercells, without the long-range forces of Born charges, for which the crystal's gap in r²SCAN+rVV10 is too narrow.", "The strongest bonds set the cubic forces' share, which says little of a loosely held atom.", "The carriers' medians are weighted by the heat that each mode carries, and that of the free path needn't be the product of the other two. These medians follow whichever modes still carry the heat, so more scattering can raise them.", "Branches are counted from the lowest at each wavevector.", "The phonons' mesh has 1,210 wavevectors, and a listed mode's share of the heat is that of all its equivalent wavevectors together. The modes nearest Γ also stand for the longer waves that the mesh misses, so their shares, and those of the lowest frequencies, depend on the mesh. The four-phonon rates are sampled at random, so the lifetime and share of a mode that is scattered mostly that way can be far off.", "Tunnelling between branches is in the conductivity, and is left out of the shares of the heat and of the medians.", "The grains' walls are taken to scatter every phonon. The values by axis within one grain have the bulk crystal's tunnelling.", "Wavevectors q are in the reciprocal axes of the conventional cell."], "caution": "Some of these results are doubtful; see the notes after them.", "values": {"conductivity_W_per_m_K": 2.8, "conductivity_by_axis_W_per_m_K": {"a": 2.8, "b": 2.8, "c": 2.7}, "isotopically_pure_conductivity_W_per_m_K": 2.8, "conductivity_in_100_nm_grains_W_per_m_K": 1.7, "conductivity_by_axis_within_one_100_nm_grain_W_per_m_K": {"a": 1.7, "b": 1.7, "c": 1.7}, "frequency_below_which_heat_is_carried_in_100_nm_grains_cm-1": {"50%": 39, "90%": 92}, "percent_of_heat_by_the_lowest_three_branches_in_100_nm_grains": 58, "lattice_thermal_diffusivity_mm2_per_s": 2.0, "isochoric_heat_capacity_MJ_per_m3_K": 1.4, "heat_carriers": {"median_free_path_nm": 50, "median_speed_km_per_s": 2.0, "median_lifetime_ps": 28, "percent_of_heat_capacity_that_carries_half_the_heat": 0.88}, "frequency_below_which_heat_is_carried_cm-1": {"50%": 29, "90%": 79}, "percent_of_heat_by_frequency_cm-1": {"0 to 20": 29, "20 to 40": 38, "40 to 60": 14, "60 to 80": 9, "80 to 100": 5, "100 to 120": 2, "over 120": 4}, "percent_of_heat_by_branch": {"1": 27, "2": 22, "3": 22, "4": 2, "5": 1, "6": 4, "7 to 24": 20}, "modes_that_carry_the_most_heat": [{"branch": 3, "at": "q = (1/11, 0, 0)", "equivalent_wavevectors": 4, "frequency_cm-1": 18, "speed_km_per_s": 3.5, "lifetime_ps": 110, "percent_of_heat": 5.3}, {"branch": 3, "at": "q = (1/11, 0, 1/5)", "equivalent_wavevectors": 8, "frequency_cm-1": 29, "speed_km_per_s": 3.8, "lifetime_ps": 36, "percent_of_heat": 3.7}, {"branch": 3, "at": "q = (1/11, 1/11, 0)", "equivalent_wavevectors": 4, "frequency_cm-1": 28, "speed_km_per_s": 3.8, "lifetime_ps": 68, "percent_of_heat": 3.4}, {"branch": 3, "at": "q = (0, 0, 1/5)", "equivalent_wavevectors": 2, "frequency_cm-1": 20, "speed_km_per_s": 3.6, "lifetime_ps": 100, "percent_of_heat": 3.0}, {"branch": 2, "at": "q = (1/11, 0, 0)", "equivalent_wavevectors": 4, "frequency_cm-1": 12, "speed_km_per_s": 2.2, "lifetime_ps": 140, "percent_of_heat": 2.8}, {"branch": 1, "at": "q = (1/11, 0, 0)", "equivalent_wavevectors": 4, "frequency_cm-1": 11, "speed_km_per_s": 2.3, "lifetime_ps": 130, "percent_of_heat": 2.6}, {"branch": 1, "at": "q = (1/11, 0, 1/5)", "equivalent_wavevectors": 8, "frequency_cm-1": 11, "speed_km_per_s": 1.6, "lifetime_ps": 150, "percent_of_heat": 2.5}, {"branch": 2, "at": "q = (1/11, 0, 1/5)", "equivalent_wavevectors": 8, "frequency_cm-1": 17, "speed_km_per_s": 2.2, "lifetime_ps": 67, "percent_of_heat": 2.4}], "heat_capacity_weighted_anharmonic_linewidth_percent_of_frequency": 3.9, "that_linewidth_without_four_phonon_scattering_percent": 2.5, "cubic_forces_at_classical_thermal_displacements_percent_of_harmonic": 28, "four_phonon_percent_of_heat_carrying_phonons_scattering": 29, "tunnelling_percent_of_conductivity": 5}, "structure": {"cell": {"a": 6.122, "c": 12.458}, "sites": [["In", "8d", 0.2283, 0.25, 0.125], ["Ge", "4a", 0, 0, 0], ["Se", "4b", 0, 0, 0.5]], "relaxed_in": "r²SCAN+rVV10", "starting_structure": "a calculated one from the Alexandria database"}, "ground_state": {"method": "r²SCAN+rVV10", "program": "dft", "energy_above_hull_meV_per_atom": 15, "magnetic_order": "none"}, "notes_on_the_results": {"notes": ["The conductivity would be 46% higher without four-phonon scattering, and unchanged in the relaxation-time approximation.", "Our own correction for the longest sound waves, which phono3py's mesh samples poorly, gives 13% of the conductivity.", "Tunnelling isn't calculated again for the mean values without four-phonon scattering, with one isotope of each element and in grains, but is held at 0.14 W/(m K).", "By the fitted force constants, the lowest optical mode at Γ is 44 cm⁻¹, moving the atoms mostly perpendicular to c, with 73% of its kinetic energy on In, 14% on Se and 13% on Ge; and the lowest mode of the waves that double the cell, at q = (1/2, 1/2, 0), is 34 cm⁻¹, moving the atoms mostly perpendicular to c, with 65% of its kinetic energy on In, 18% on Se and 16% on Ge. Under 40 cm⁻¹ the fit can be off by tens of cm⁻¹, and can hide a weak instability.", "A separate calculation of its harmonic spectrum, by frozen waves, found no imaginary mode at its own wavevectors.", "The remaining notes are on the crystal's structure and ground state.", "In r²SCAN+rVV10, a gap as narrow as this crystal's is often half the real one, or less."]}, "run_times": {"this_property": ["Drawing of randomly displaced supercells: 2 s on 4 vCPUs (AMD EPYC).", "r²SCAN+rVV10 single point, 80 runs: from 25 s (24 atoms, 32 k-points) to 5.4 min (40 atoms, 24 k-points) on 4 vCPUs, summing to 2.0 h.", "r²SCAN+rVV10 single point, 52 runs: from 14 s (24 atoms, 32 k-points) to 1.9 min (40 atoms, 60 k-points) on 16 vCPUs, summing to 28 min.", "r²SCAN+rVV10 single point, 12 runs: from 3 s (40 atoms, 16 k-points) to 4 s (40 atoms, 32 k-points) on one H100 GPU, summing to 42 s.", "phono3py and FourPhonon, phonon Boltzmann transport with three-phonon scattering and randomly sampled four-phonon processes, after a fit of force constants to given forces (8 atoms, 1,210 three-phonon q-points): 4.4 min on 16 vCPUs (Intel Xeon).", "Together these used 17 vCPU-hours and 42 s of an H100."]}}